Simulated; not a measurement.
{"formula": "AgZnF3", "space_group": "Cmcm", "property": "orbital make-up of the electronic states", "method": {"name": "r²SCAN, with Löwdin's projections of the states", "program": "our DFT code", "known_error": "In our tests on 61 crystals, our DFT code and VASP agreed within 0.05 eV on a centre and 1 point on a share nine times in ten, but another choice of orbitals often changes a share by 10 to 60% of itself, and typically moves a centre by 0.1 eV, or by 0.3 for an early metal's d and 0.7 for a metal's p."}, "notes": ["Our DFT code projects the states on free atoms' orbitals, made orthogonal by Löwdin's method, and our own script averages over energy, so counts and shares are approximate.", "A shell's centre is the mean energy of the middle 80% of its filled states, over all its element's atoms, and its marks are the means around their 10% and 90% points. Its count includes its share of the bonds, so a formally empty shell has one too.", "What a shell has below the lowest energy that is counted, as in the 2s bands of N, O and F, is left out, so its count can be short.", "In our tests against measurement (in arXiv:1505.05245 and arXiv:2007.11150), r²SCAN put the d states of Zn and Cd 1.6 to 3.2 eV too high.", "Energies are from the valence-band top, and states are counted down to −12 eV, or −17 for Zn 3d. A shell may have gaps between its marks, so its centre is a mean and needn't be a level. Weight in a distant band can pull a mark far out, and the centre too.", "The shares of the highest filled and the lowest empty state are means over any states that are degenerate with them. Those within 0.3 eV can differ, since a flatter band nearby can outweigh that state.", "The remaining notes are on the crystal's structure and ground state.", "r²SCAN puts Cu's and Ag's filled d levels too high, so such a compound's gap is typically 1 to 2 eV too narrow, and can close."], "caution": "Some of these results are doubtful; see the notes after them.", "values": {"filled_shells": {"Ag 4d": {"electrons_per_atom": 10.0, "centre_eV": -0.64, "lower_mark_eV": -2.2, "upper_mark_eV": -0.2}, "Zn 3d": {"electrons_per_atom": 10.0, "centre_eV": -3.95, "lower_mark_eV": -5.7, "upper_mark_eV": -2.0}, "F 2p": {"electrons_per_atom": 5.8, "centre_eV": -3.63, "lower_mark_eV": -5.9, "upper_mark_eV": -1.4}}, "shares_within_0.3_eV_of_the_valence_band_top_percent": {"Ag 4d": 77, "F 2p": 20, "Zn 3d": 2, "the rest": 1}, "shares_within_0.3_eV_of_the_conduction_band_bottom_percent": {"F 2p": 4, "Ag 4d": 2, "the rest": 94}, "shares_of_the_highest_filled_state_percent": {"Ag 4d": 68, "F 2p": 26, "Zn 3d": 5, "the rest": 1}, "shares_of_the_lowest_empty_state_percent": {"Ag 4d": 3, "F 2p": 2, "the rest": 96}}, "structure": {"cell": {"a": 3.966, "b": 16.81, "c": 3.972}, "sites": [["Ag", "4c", 0, 0.1733, 0.25], ["Zn", "4c", 0, 0.4267, 0.25], ["F", "4c", 0, 0.3088, 0.25], ["F", "4c", 0, 0.5532, 0.25], ["F", "4c", 0, 0.9199, 0.25]], "relaxed_in": "r²SCAN", "starting_structure": "a calculated one from the Alexandria database"}, "ground_state": {"method": "r²SCAN", "program": "our DFT code", "energy_above_hull_meV_per_atom": 55, "magnetic_order": "none"}, "notes_on_the_results": {"notes": ["The rest of the states lies in shells that aren't named, such as most elements' outer s, or in no orbital, as between the atoms. At the conduction-band bottom it is so large that the named shells are a poor description. Most metals' empty p shells aren't projected on, so their neighbours' counts and shares take in part of that weight.", "The remaining notes are on the crystal's structure and ground state.", "The crystal lies 55 meV per atom above another structure of this formula, one built by analogy in space group R-3c."]}, "run_times": {"this_property": ["Our DFT code, r²SCAN single point with density of states (10 atoms, 7×7×7 k-mesh, 14×14×14 k-mesh for the density of states): 18 s on 16 vCPUs (AMD EPYC)."]}}